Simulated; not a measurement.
{"formula": "NdAuSn", "space_group": "P6_3mc", "property": "surface energy and work function", "of": {"face": "(0 0 0 1)", "terminations": ["Au, with Sn at 0.71 Å beneath it as cut", "Nd, with Sn at 1.73 Å beneath it as cut"]}, "method": {"name": "r²SCAN on a slab", "program": "our DFT code", "known_error": "In our r²SCAN tests, work functions were 0.2 eV too low on average and up to 0.7 (37 faces of 16 crystals), and five elements' mean surface energies within 21% of measurement; compounds' are untested."}, "notes": ["The surface stress is rough: in our test on one face of a metal, it went from 0.8 to 1.9 N/m with the mesh and the thickness.", "The cut breaks 15.4 Nd–Au (3.08 Å), 15.4 Nd–Sn (3.46 Å), 5.1 Au–Sn (3.14 Å) and 5.1 Nd–Nd (3.86 Å) bonds per nm², for the two new faces together.", "The slab's two sides differ, so its energy and stress are their means, and any pair of numbers is in the order of the terminations.", "The slab is bare and stoichiometric. A learned potential (PET-OMat) chose its cut and starting positions, from which r²SCAN relaxed it, with its middle held. A reconstruction may have been missed, and no other thickness was tried.", "The values leave out spin–orbit coupling.", "The remaining notes are on the crystal's structure and ground state.", "Nd is calculated as trivalent, with its 4f electrons held in the core, so their moment and levels are left out. Its PAW file is pslibrary's, regenerated with an added f projector that was set by agreement with VASP.", "The ground state's values with spin–orbit coupling are our DFT code's without it, plus the changes that VASP finds in r²SCAN, since our DFT code can't add it with our PAW files that hold 4f electrons in the core."], "values": {"mean_surface_energy_J_per_m2": 1.29, "work_function_eV": [4.88, 3.07], "mean_tensile_surface_stress_averaged_over_directions_N_per_m": 0.7, "outer_atoms_move_out_from_slab_middle_A": [{"Au": -0.65}, {"Nd": -0.14}]}, "structure": {"cell": {"a": 4.741, "c": 7.71}, "sites": [["Nd", "2a", 0, 0, 0], ["Au", "2b", "1/3", "2/3", 0.1832], ["Sn", "2b", "1/3", "2/3", 0.7753]], "relaxed_in": "r²SCAN", "starting_structure": "a calculated one from the Materials Project", "slab": {"atoms": 12, "thickness_A": 15.4, "surface_cell": {"a": 4.74, "b": 4.74, "gamma": 120.0}}}, "ground_state": {"method": "r²SCAN", "program": "our DFT code", "energy_above_hull_meV_per_atom": 22, "magnetic_order_without_4f_moments": "none"}, "notes_on_the_results": {"notes": ["Another cut of this face gives 1.22 J/m², as the mean of its two sides.", "The remaining notes are on the crystal's structure and ground state.", "The crystal lies 22 meV per atom above another structure of this formula, one built by analogy with a form of SmAuSn, in space group F-43m."]}, "run_times": {"this_property": ["The learned potential PET-OMat, first guess at the structure, which DFT may not use (6 atoms): 10 s on 4 vCPUs (AMD EPYC).", "The learned potential PET-OMat, screening and relaxations of candidate slabs, 3 runs (at most 112 atoms): from 26 s (1 face) to 2.5 min (12 faces) on 16 vCPUs (Intel Xeon), summing to 3.5 min.", "Our DFT code, r²SCAN relaxation in a fixed cell, 6 runs (cell with vacuum): from 15 s (12 atoms, 64 k-points, 4 steps) to 4.6 min (60 atoms, 16 k-points, 6 steps) on 16 vCPUs (AMD EPYC), summing to 9.8 min.", "Our DFT code, r²SCAN single point, 7 runs: from 35 s (12 atoms, 756 k-points) to 4.0 min (60 atoms, 30 k-points, cell with vacuum) on 16 vCPUs (AMD EPYC), summing to 10 min.", "Our DFT code, r²SCAN single point, 4 runs: from 24 s (6 atoms, 1,296 k-points) to 83 s (6 atoms, 1,536 k-points) on 4 vCPUs (AMD EPYC), summing to 3.8 min.", "Together these used 6.5 vCPU-hours.", "These runs were for 6 cuts of its faces together."]}}